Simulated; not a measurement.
{"formula": "Pd5AuBi", "space_group": "P4/mmm", "property": "Mössbauer parameters", "of": {"nucleus": "197Au"}, "method": {"name": "r²SCAN", "program": "dft", "known_error": "Those of linear gold(I) were 11 to 38% too small, and those of square-planar gold(III) up to 1.9 mm/s off, most of all where the measured one is near zero."}, "notes": ["Spin–orbit coupling is left out, which can move the gradients at and beside Au and Bi. In our tests it moved some heavy elements' by next to nothing, and Bi's in Bi₂Se₃ by over half."], "values": {"sites": {"Au": {"isomer_shift_mm_per_s": null, "quadrupole_splitting_mm_per_s": 0.04, "Vzz_1e21_V_per_m2": 0.39, "asymmetry": 0, "Vzz_axis": "along c"}}}, "structure": {"cell": {"a": 3.979, "c": 7.803}, "sites": [["Pd", "1a", 0, 0, 0], ["Pd", "4i", 0, 0.5, 0.2565], ["Au", "1c", 0.5, 0.5, 0], ["Bi", "1b", 0, 0, 0.5]], "relaxed_in": "r²SCAN", "starting_structure": "a calculated one from the Alexandria database"}, "ground_state": {"method": "r²SCAN", "program": "dft", "energy_above_hull_meV_per_atom": 57, "magnetic_order": "none"}, "notes_on_the_results": {"notes": ["The parameters are for atoms at rest. Velocities are for the γ ray of 77.3 keV. The splitting has the sign of eQVzz, for the ground level's tabulated quadrupole moment Q of +547 mb (Stone, IAEA, INDC(NDS)-0833, 2021).", "At Au the isomer shift comes out as +1.05 mm/s.", "By Löwdin's projections in the DFT code, Au's d orbitals hold 9.72 electrons, and dxy + dx²−y² − (dxz + dyz)/2 − dz² is 0.00, with z along the axis of Vzz. These counts move charge from anions to cations, so they compare only between sites with like neighbours, and to about 0.03 electron. A positive imbalance makes Vzz more positive, but uneven p orbitals, which aren't counted, often outweigh it.", "The isomer shift is against a source in Pt, from the density at the nucleus by a straight line that is fitted to the measured shifts of 12 sites. It misses those by nearly a fifth of their range, so the shift isn't given as a value."]}, "run_times": {"this_property": ["r²SCAN single point with electric field gradients (7 atoms, 3,150 k-points): 62 s on 4 vCPUs (Intel Xeon).", "r²SCAN single point with electric field gradients on a coarser k-mesh as a check (7 atoms, 1,536 k-points): 43 s on 4 vCPUs (Intel Xeon).", "r²SCAN single point (7 atoms, 810 k-points): 23 s on 4 vCPUs (AMD EPYC).", "Together these used 8.5 vCPU-minutes."]}}